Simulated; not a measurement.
{"formula": "CaSc4Sb5", "space_group": "Immm", "property": "orbital make-up of the electronic states", "method": {"name": "r²SCAN+rVV10, with Löwdin's projections of the states", "program": "our DFT code", "known_error": "In our tests on 61 crystals, our DFT code and VASP agreed within 0.05 eV on a centre and 1 point on a share nine times in ten, but another choice of orbitals often changes a share by 10 to 60% of itself, and typically moves a centre by 0.1 eV, or by 0.3 for an early metal's d and 0.7 for a metal's p."}, "notes": ["Our DFT code projects the states on free atoms' orbitals, made orthogonal by Löwdin's method, and our own script averages over energy, so counts and shares are approximate.", "A shell's centre is the mean energy of the middle 80% of its filled states, over all its element's atoms, and its marks are the means around their 10% and 90% points. Its count includes its share of the bonds, so a formally empty shell has one too.", "Energies are from the Fermi level, and states are counted down to −17 eV. A shell may have gaps between its marks, so its centre is a mean and needn't be a level. Weight in a distant band can pull a mark far out, and the centre too.", "Densities of states are of both spins, and are converged to about 5%, except beside narrow peaks and in dips. Those at the Fermi level are averaged over about 0.1 eV, so beside a steep edge they take in its tail.", "The rest of the states lies in shells that aren't named, such as most elements' outer s, or in no orbital, as between the atoms. Most metals' empty p shells aren't projected on, so their neighbours' counts and shares take in part of that weight.", "The empty d shell of Ca is projected on for the shares, and not for the counts.", "The d shells of Ca and Sc are wide enough to take in part of the neighbours' states, so their weight in the filled states and at the Fermi level can be too high.", "These states are calculated without spin–orbit coupling, which would split Sb 5p."], "values": {"filled_shells": {"Sc 3d": {"electrons_per_atom": 1.8, "centre_eV": -1.63, "lower_mark_eV": null, "upper_mark_eV": -0.6}, "Sb 5s": {"electrons_per_atom": 1.6, "centre_eV": -8.71, "lower_mark_eV": -9.5, "upper_mark_eV": -7.4}, "Sb 5p": {"electrons_per_atom": 4.1, "centre_eV": -1.84, "lower_mark_eV": -3.4, "upper_mark_eV": -0.6}}, "states_at_the_fermi_level_per_eV_per_atom": 0.22, "mean_states_per_eV_per_atom_in_ranges_from_the_fermi_level": {"−1.5 to 0 eV": 0.94, "−0.3 to 0 eV": 0.3, "0 to 0.3 eV": 0.17, "0 to 1.5 eV": 0.21}, "shares_at_the_fermi_level_percent": {"Sb 5p": 61, "Sc 3d": 30, "Ca 3d": 5, "Sb 5s": 1, "the rest": 3}, "states_at_the_fermi_level_per_eV_per_atom_of_its_element": {"Ca 3d": 0.12, "Sc 3d": 0.17, "Sb 5s": 0.003, "Sb 5p": 0.27}}, "structure": {"cell": {"a": 4.176, "b": 5.958, "c": 21.157}, "sites": [["Ca", "2a", 0, 0, 0], ["Sc", "4i", 0, 0, 0.2035], ["Sc", "4i", 0, 0, 0.4015], ["Sb", "2d", 0.5, 0, 0.5], ["Sb", "4j", 0.5, 0, 0.1092], ["Sb", "4j", 0.5, 0, 0.3017]], "relaxed_in": "r²SCAN+rVV10", "starting_structure": "a calculated one from the Alexandria database"}, "ground_state": {"method": "r²SCAN+rVV10", "program": "our DFT code", "energy_above_hull_meV_per_atom": 41, "magnetic_order": "none"}, "notes_on_the_results": {"notes": ["Part of Sc 3d lies far down, among the s bands, which pull its lower mark down to −5.7 eV, so that isn't given as a value.", "Within 1.5 eV of the Fermi level the density of states, per eV and atom and averaged over about 0.1 eV, is highest (1.78) at −1.25 eV. It stays above half of that from −1.53 to −0.58 eV, which reaches beyond those 1.5 eV. Within 1.5 eV of the Fermi level it is lowest (0.11) at +0.50 eV."]}, "run_times": {"this_property": ["Our DFT code, r²SCAN+rVV10 single point with density of states, 2 runs (10 atoms, 9×9×9 k-mesh, 16×16×16 k-mesh for the density of states): 73 to 80 s each on 16 vCPUs (AMD EPYC).", "Of these, the runs added for the analysis of the shells (methods run: r²SCAN+rVV10) used 19 vCPU-minutes.", "Of these, the runs added for the analysis of the Fermi level (methods run: r²SCAN+rVV10) used 21 vCPU-minutes.", "A calculation may also rest on runs that weren't added for it."]}}